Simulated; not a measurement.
{"formula": "MgGe2O5", "space_group": "P-1", "property": "quasiparticle band gap", "method": {"name": "G₀W₀ from r²SCAN, without phonons or spin–orbit coupling, but for the values that name the coupling", "program": "dft", "known_error": "In our tests on 25 oxides such as SnO₂, CaO and LaAlO₃, G₀W₀ from r²SCAN missed 12 measured band gaps by 0.4 eV on average, either way, and lay 0.3 above 13 edges of absorption."}, "notes": ["For the gap with spin–orbit coupling, each band edge is moved as the coupling moves it in r²SCAN.", "Excitons absorb light below this gap: by some tens of meV in a covalent semiconductor, by up to several tenths of an eV in an oxide, and by 1 to 4 eV where molecular ions or separate groups, such as NO₂⁻ or VO₄³⁻, hold them.", "The DFT code gives the quasiparticle levels, and our own scripts extrapolate them in plane waves and k-points and interpolate them onto a denser mesh of k-points.", "Coordinates of k are in the reciprocal axes of the conventional cell."], "caution": "The crystal's structure or ground state is in some doubt; see the notes after the results.", "structure": {"cell": {"a": 5.081, "b": 5.491, "c": 6.727, "alpha": 105.87, "beta": 97.64, "gamma": 111.55}, "sites": [["Mg", "2i", 0.3628, 0.7321, 0.2604], ["Ge", "1a", 0, 0, 0], ["Ge", "1b", 0, 0, 0.5], ["Ge", "2i", 0.3083, 0.678, 0.7593], ["O", "2i", 0.0087, 0.356, 0.1507], ["O", "2i", 0.1215, 0.9542, 0.2504], ["O", "2i", 0.2847, 0.8559, 0.5776], ["O", "2i", 0.3122, 0.359, 0.6218], ["O", "2i", 0.408, 0.1965, 0.0045]], "relaxed_in": "r²SCAN", "starting_structure": "a guess, made by putting other elements into another crystal's structure, and relaxing or resizing it with learned potentials"}, "values": {"band_gap_eV": 5.57, "gap_type": "indirect", "valence_top_at": "near k = (0.12, 0.23, −0.24)", "conduction_bottom_at": "Γ", "least_direct_gap_eV": 5.66, "least_direct_gap_at": "Γ", "numerical_error_eV": 0.07, "quasiparticle_weight_at_valence_top": 0.79, "quasiparticle_weight_at_conduction_bottom": 0.84, "gap_between_the_same_states_in_r²SCAN_eV": 3.49, "gap_between_the_same_states_with_bare_exchange_eV": 13.5, "band_gap_with_spin_orbit_eV": 5.57, "least_direct_gap_with_spin_orbit_eV": 5.66}, "ground_state": {"method": "r²SCAN", "program": "dft", "energy_above_hull_meV_per_atom": 33, "band_gap_eV": 3.49, "magnetic_order": "none"}, "notes_on_the_results": {"notes": ["On 48 k-points, with the screening and the empty bands cut off at 100 eV, G₀W₀'s gap is an unconverged 5.28 eV. Extrapolating the mesh, from 18 and 48 points, changes that by −0.01 eV. Extrapolating the basis, by runs with harder PAW files and cutoffs of up to 260 eV on a coarser mesh, and by a remainder that is fitted to higher cutoffs in small cells, changes it by +0.30 eV. An edge lies between the mesh's points, where the correction is interpolated. The numerical error is about ±0.07 eV, mostly from the basis.", "Spin–orbit coupling changes r²SCAN's gap by under 0.02 eV.", "The remaining notes are on the crystal's structure and ground state.", "Learned potentials relaxed some other structures of this formula and put them higher, and DFT didn't calculate them, so one may still be lower."]}, "run_times": {"this_property": ["G₀W₀@r²SCAN quasiparticle energies with their ground state, 4 runs (16 atoms): from 11 s (4 k-points, 436 bands, 100 eV screening cutoff) to 45 s (4 k-points, 848 bands, 165 eV screening cutoff) on 4 vCPUs (Intel Xeon), summing to 1.9 min.", "G₀W₀@r²SCAN quasiparticle energies with their ground state, 2 runs (16 atoms): 14 s (4 k-points, 1,611 bands, 260 eV screening cutoff) and 31 s (48 k-points, 436 bands, 100 eV screening cutoff) on 16 vCPUs.", "r²SCAN single point with band energies, 2 runs (16 atoms, 60 k-points): 12 s (bands at 2 k-points) and 17 s (bands at 27 k-points) on 4 vCPUs (Intel Xeon).", "r²SCAN+SOC single point with band energies (16 atoms, 60 k-points, with a search for the band edges over many further k-points): 12 s on 16 vCPUs (Intel Xeon).", "Together these used 25 vCPU-minutes."]}}